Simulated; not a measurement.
{"formula": "Sr3Cr2ZrO9", "space_group": "C2", "property": "altermagnetism and spin splitting", "method": {"name": "r²SCAN+U (U = 1 eV on Cr)", "program": "dft", "known_error": "Its classing of a given order agreed with a second analysis for all 137 antiferromagnets in our tests, so it is as sure as the calculated order and structure."}, "notes": ["The remaining notes are on the crystal's structure and ground state.", "r²SCAN+U can choose the wrong magnetic order, or give one to a crystal that really has none.", "With a U, an order of the d orbitals can distort a crystal far more than it really does."], "structure": {"cell": {"a": 9.55, "b": 5.575, "c": 6.814, "beta": 90.83}, "sites": [["Sr", "2a", 0, 0, 0], ["Sr", "4c", 0.1679, 0.4989, 0.6769], ["Cr", "4c", 0.165, 0.4966, 0.1582], ["Zr", "2b", 0, 0.9994, 0.5], ["O", "2a", 0, 0.5065, 0], ["O", "4c", 0.0832, 0.2541, 0.32], ["O", "4c", 0.0843, 0.7364, 0.3225], ["O", "4c", 0.1781, 0.0008, 0.6751], ["O", "4c", 0.2484, 0.262, 0.0014]], "relaxed_in": "r²SCAN+U (U = 1 eV on Cr)", "starting_structure": "a calculated one from the Alexandria database"}, "values": {"is_altermagnet": false, "largest_spin_moment_within_a_sphere_μB": 1.64}, "ground_state": {"method": "r²SCAN+U", "program": "dft", "energy_above_hull_meV_per_atom": 32, "magnetic_order": "antiferromagnetic"}, "notes_on_the_results": {"notes": ["In the calculated order, spins are parallel out to 3.79 Å, and opposed in all of the Cr–Cr pairs at 3.89 Å and in all at 5.53 Å. The real crystal's pattern can be another.", "It isn't an altermagnet, since a translation takes one spin's atoms to the other's, which makes the two spins' bands the same at every k-point. None of the orders that were searched is one.", "The remaining notes are on the crystal's structure and ground state.", "The crystal's relaxation began in space group P-3m1 with 15 atoms in the primitive cell, and didn't keep that symmetry.", "In our tests on oxides of tetravalent or pentavalent Cr, so narrow a gap in r²SCAN with a U was typically a quarter of HSE06's. So it may be several times too narrow, though the only one that we could set against measurement was too wide."]}}